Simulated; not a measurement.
{"formula": "SrSeO4", "space_group": "Cmcm", "property": "Bader charges", "method": {"name": "r²SCAN, with Bader's analysis of the density", "program": "our DFT code", "known_error": "In our tests on over 100 crystals, our DFT code's and VASP's mean charges of an element differed by 0.01 e in the median, and by about 0.3 e at most, in perchlorates, where our DFT code's match a calculation with all the electrons."}, "notes": ["A Bader charge is not an oxidation state: in a salt it's usually smaller, and in an alloy it also counts how the atoms share the space.", "Our own script averages the atoms' charges, and gives any maximum of the density on a bond between two like atoms of a non-metal or metalloid to those atoms.", "The remaining notes are on the crystal's structure and ground state.", "The gap in r²SCAN is typically 20 to 30% too narrow, by our tests."], "values": {"mean_charges_e": {"Sr": 1.71, "Se": 2.98, "O": -1.17}, "mean_basin_volumes_Å3": {"Sr": 17.1, "Se": 8.2, "O": 17.4}}, "structure": {"cell": {"a": 7.491, "b": 6.701, "c": 7.564}, "sites": [["Sr", "4c", 0, 0.1477, 0.25], ["Se", "4c", 0, 0.6509, 0.25], ["O", "8f", 0, 0.1992, 0.5779], ["O", "8g", 0.1758, 0.5035, 0.25]], "relaxed_in": "r²SCAN", "starting_structure": "a calculated one from the Alexandria database"}, "ground_state": {"method": "r²SCAN", "program": "our DFT code", "energy_above_hull_meV_per_atom": 15, "magnetic_order": "none"}, "notes_on_the_results": {"notes": ["The remaining notes are on the crystal's structure and ground state.", "The crystal lies 15 meV per atom above another structure of this formula, a measured one (COD 9014342) in space group P2_1/c."]}, "run_times": {"this_property": ["Our DFT code, r²SCAN single point with Bader charges (12 atoms, 192 k-points): 15 s on 4 vCPUs (AMD EPYC)."]}}